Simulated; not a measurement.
{"formula": "Mg3CoBr8", "space_group": "R-3m", "property": "orbital make-up of the electronic states", "method": {"name": "r²SCAN+U+rVV10 (U = 2.3 eV on Co), with Löwdin's projections of the states", "program": "our DFT code", "known_error": "In our tests on eleven compounds of Cr to Ni, VASP's U, which acts on other orbitals than our DFT code's, gave the d states 1 to 9 points more of the valence edge, in one made the lowest empty state another band's, and moved the d states' centre up by up to 0.4 eV and the anion's p down by up to 0.6 in the five where those were compared, while another choice of orbitals often changes a share by 10 to 60% of itself."}, "notes": ["Our DFT code projects the states on free atoms' orbitals, made orthogonal by Löwdin's method, and our own script averages over energy, so counts and shares are approximate.", "A shell's centre is the mean energy of the middle 80% of its filled states, over all its element's atoms, and its marks are the means around their 10% and 90% points. Its count includes its share of the bonds, so a formally empty shell has one too.", "Energies are from the valence-band top, and states are counted down to −12 eV, or −17 for Br 4p. A shell may have gaps between its marks, so its centre is a mean and needn't be a level. Weight in a distant band can pull a mark far out, and the centre too.", "The U lowers the filled states of the shell that it acts on and raises the empty ones, so these figures depend on its size.", "The shares of the highest filled and the lowest empty state are means over any states that are degenerate with them. Those within 0.3 eV can differ, since a flatter band nearby can outweigh that state.", "The rest of the states lies in shells that aren't named, such as most elements' outer s, or in no orbital, as between the atoms. Most metals' empty p shells aren't projected on, so their neighbours' counts and shares take in part of that weight.", "These states are calculated without spin–orbit coupling, which would split Br 4p.", "The remaining notes are on the crystal's structure and ground state.", "In our tests on five chlorides and bromides, the gap in r²SCAN with a U was up to 1.5 eV too narrow.", "r²SCAN+U+rVV10 can choose the wrong magnetic order, or give one to a crystal that really has none."], "caution": "The crystal's structure or ground state is in some doubt; see the notes after the results.", "structure": {"cell": {"a": 7.612, "c": 18.736}, "sites": [["Mg", "9d", 0.5, 0, 0.5], ["Co", "3b", 0, 0, 0.5], ["Br", "6c", 0, 0, 0.2468], ["Br", "18h", 0.1641, 0.8359, 0.5789]], "relaxed_in": "r²SCAN+U+rVV10 (U = 2.3 eV on Co)", "starting_structure": "a calculated one from the Alexandria database"}, "values": {"filled_shells": {"Co 3d": {"electrons_per_atom": 7.3, "centre_eV": -3.3, "lower_mark_eV": -4.8, "upper_mark_eV": -0.9}, "Br 4p": {"electrons_per_atom": 5.7, "centre_eV": -1.77, "lower_mark_eV": -3.5, "upper_mark_eV": -0.6}}, "shares_within_0.3_eV_of_the_valence_band_top_percent": {"Br 4p": 90, "Co 3d": 9, "the rest": 1}, "shares_within_0.3_eV_of_the_conduction_band_bottom_percent": {"Co 3d": 95, "Br 4p": 3, "the rest": 2}, "shares_of_the_highest_filled_state_percent": {"Br 4p": 89, "Co 3d": 10}, "shares_of_the_lowest_empty_state_percent": {"Co 3d": 95, "Br 4p": 3, "the rest": 3}}, "ground_state": {"method": "r²SCAN+U+rVV10", "program": "our DFT code", "energy_above_hull_meV_per_atom": 3, "magnetic_order": "antiferromagnetic"}, "notes_on_the_results": {"notes": ["The remaining notes are on the crystal's structure and ground state.", "The crystal's relaxation began in space group C2/m with 12 atoms in the primitive cell, and ended within 0.03 Å of the higher symmetry of space group R-3m.", "The electrons with a U may settle in several states, and this is the lowest that a search found in this cell."]}, "run_times": {"this_property": ["Our DFT code, r²SCAN+U+rVV10 single point with density of states (24 atoms, 48 k-points, 384-point k-mesh for the density of states, spin-polarised): 1.9 min on 16 vCPUs (Intel Xeon)."]}}